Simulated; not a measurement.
{"formula": "CuBr", "space_group": "F-43m", "property": "the elastic constants, and the bulk, shear and Young's moduli, in a hybrid", "method": {"name": "small strains in a hybrid, starting from the crystal as relaxed in r²SCANh", "program": "dft", "run_in": "r²SCANh", "as_run": ["The DFT code strained the relaxed crystal in r²SCANh. Its stresses are corrected for a coarse k-mesh by runs of r²SCAN."], "in_general": "The crystal is strained slightly along each independent direction, in the hybrid that relaxed it and its own magnetic order. Each cell's atoms are relaxed on a coarse k-mesh, and r²SCAN's change of stress on a fine one corrects for that, except in a magnetic or correlated insulator, or where a strain nearly closes r²SCAN's gap. The moduli are Hill's means at 0 K. The DFT code relaxes the crystal and each strained cell's atoms, and gives the stresses. Our own scripts combine them and fit the constants."}, "notes": ["The DFT code strained the relaxed crystal in r²SCANh. Its stresses are corrected for a coarse k-mesh by runs of r²SCAN."], "values": {"bulk_modulus_in_GPa": 48, "shear_modulus_in_GPa": 11, "Young's_modulus_in_GPa": 32}, "structure": {"cell": {"a": 5.67}, "sites": [["Cu", "4a", 0, 0, 0], ["Br", "4c", 0.25, 0.25, 0.25]], "relaxed_in": "r²SCANh", "starting_structure": "a measured one from the Crystallography Open Database"}, "notes_on_the_results": {"notes": ["Elastic constants in GPa (atoms relaxed under strains of about 1%): C₁₁ = 56.1, C₁₂ = 43.6, C₄₄ = 17.0.", "A polycrystal, by Hill's mean: bulk modulus 47.8 GPa, shear modulus 11.4 GPa, Young's modulus 31.6 GPa, Poisson's ratio 0.39.", "Held at the hybrid's lattice and not its own, and with its atoms relaxed, r²SCAN gives a bulk modulus of 47.6 GPa and a shear modulus of 11.7 GPa."]}, "run_times": {"this_calculation": ["r²SCAN relaxation in a fixed cell for the elastic constants, 3 runs (2 atoms, 10×10×10 k-mesh): from 9 s (1 step) to 41 s (3 steps) on 4 vCPUs, summing to 61 s.", "r²SCANh relaxation in a fixed cell for the elastic constants, 2 runs (2 atoms, 6×6×6 k-mesh, 1 step): 12 to 15 s each on 16 vCPUs (AMD EPYC).", "r²SCAN single point for the elastic constants, 4 runs (2 atoms): from 1 s (6×6×6 k-mesh) to 3 s (10×10×10 k-mesh) on 4 vCPUs (AMD EPYC), summing to 9 s.", "Together these used 12 vCPU-minutes."]}}